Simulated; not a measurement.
{"formula": "Ni5Zn4Al", "space_group": "P4/mmm", "property": "Bader charges", "method": {"name": "r²SCAN, with Bader's analysis of the density", "program": "our DFT code", "known_error": "In our tests on over 100 crystals, our DFT code's and VASP's mean charges of an element differed by 0.01 e in the median, and by about 0.3 e at most, in perchlorates, where our DFT code's match a calculation with all the electrons."}, "notes": ["Sites are numbered by element in the order of the structure's list, and are given only where an element's atoms differ by 0.05 e or more.", "A Bader charge is not an oxidation state: in a salt it's usually smaller, and in an alloy it also counts how the atoms share the space.", "Our own script averages the atoms' charges, and gives any maximum of the density on a bond between two like atoms of a non-metal or metalloid to those atoms.", "Electrons between the atoms, as in an electride, count as an atom's unless the density has a maximum there."], "values": {"mean_charges_e": {"Ni": -0.58, "Zn": 0.23, "Al": 1.95}, "charges_of_unlike_sites_e": {"Ni1": -0.23, "Ni2": -0.24, "Ni3": -1.09}, "mean_basin_volumes_Å3": {"Ni": 13.2, "Zn": 11.2, "Al": 5.3}}, "structure": {"cell": {"a": 2.716, "c": 15.744}, "sites": [["Ni", "1a", 0, 0, 0], ["Ni", "2g", 0, 0, 0.2002], ["Ni", "2g", 0, 0, 0.4028], ["Zn", "2h", 0.5, 0.5, 0.0999], ["Zn", "2h", 0.5, 0.5, 0.2999], ["Al", "1d", 0.5, 0.5, 0.5]], "relaxed_in": "r²SCAN", "starting_structure": "a calculated one from the Alexandria database"}, "ground_state": {"method": "r²SCAN", "program": "our DFT code", "energy_above_hull_meV_per_atom": 3, "magnetic_order": "none"}, "run_times": {"this_property": ["Our DFT code, r²SCAN single point with Bader charges (10 atoms, 784 k-points): 44 s on 4 vCPUs (AMD EPYC)."]}}